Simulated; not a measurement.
{"formula": "CuAlSeS", "space_group": "I2_12_12_1", "property": "point defect", "of": {"defect": "Cu vacancy"}, "method": {"name": "r²SCAN supercell at one k-point, searched from several starting structures in PBEsol, corrected for its size, and set against HSE06's band edges", "program": "VASP 6.6.1, with our DFT code for the band edges and the permittivity, and pydefect 0.10.1 for the correction"}, "notes": ["Charges from +1 to −1 were calculated, in a supercell of 48 atoms whose images lie 10.2 Å apart. There, at one mean-value k-point, away from Γ, VASP relaxed six defect structures with PBEsol, and then, with r²SCAN, the best at each charge that the defect held. A relaxation stops, often at its first step in the second functional, once it is predicted to gain under 4 meV more in the first or 8 meV in the second, and that gain is counted. One that runs out of steps may have up to 50 meV left. The size correction (after Kumagai and Oba) uses a static permittivity of 8.3 to 8.6 by axis.", "The remaining notes are on the crystal's structure and ground state.", "r²SCAN puts Cu's and Ag's filled d levels too high, so such a compound's gap is typically 0.6 to 1.1 eV too narrow, and can close."], "caution": "Some of these results are doubtful; see the notes after them.", "structure": {"cell": {"a": 5.447, "b": 5.436, "c": 10.765}, "sites": [["Cu", "4c", 0, 0.25, 0.1395], ["Al", "4c", 0, 0.25, 0.6297], ["Se", "4b", 0.25, 0.4978, 0], ["S", "4a", 0.2614, 0, 0.25]], "relaxed_in": "r²SCAN", "starting_structure": "a calculated one from the Materials Project"}, "values": {"host_band_gap_eV": 2.62, "stable_charges": [0, -1], "transition_levels": [{"charges": "0/-1", "above_valence_band_eV": 0.15, "below_conduction_band_eV": 2.47, "kind": "shallow acceptor"}], "formation_energy_with_fermi_level_at_valence_band_top_eV": {"0": 0.77, "-1": 0.92}, "formation_energy_with_fermi_level_in_mid_gap_eV": -0.4, "growth_for_these_energies": {"favours_the_defect": "most", "chemical_potentials_from_elements_at_0_K_eV": {"Cu": -0.49}, "in_equilibrium_with": ["the phases into which the crystal would decompose, in its place", "elemental Se", "solid CuAlSe₂ from the Materials Project", "solid CuAl₅Se₈ (structure by analogy)"]}, "opposite_growth": {"chemical_potentials_from_elements_at_0_K_eV": {"Cu": 0.0}, "in_equilibrium_with": ["the phases into which the crystal would decompose, in its place", "elemental Cu"], "adds_to_formation_energy_eV": 0.49}}, "ground_state": {"method": "r²SCAN", "program": "our DFT code", "energy_above_hull_meV_per_atom": 9, "magnetic_order": "none"}, "notes_on_the_results": {"notes": ["Aligned by the mean electrostatic potential, HSE06's valence-band top lies 0.76 eV below r²SCAN's, and its conduction-band bottom 0.04 eV above r²SCAN's, whose gap is 1.83 eV with the supercell's settings. Unless it is said below, a deep level stays put while those edges move, so its depth changes by that edge's shift.", "The level (0/−1) is shallow: no deeper state of its hole was found by a search that began in PBEsol, and a hydrogen-like model with a calculated band mass of 0.79 free-electron masses binds it by roughly 0.15 eV.", "At a charge of −1, its 2 nearest S (at first 2.30 Å away) move by under 0.05 Å on average, and its 2 nearest Se (at first 2.43 Å away) move about 0.1 Å inwards.", "These energies put the crystal 9 meV per atom above its competing phases of other formulas, which is within the functional's error, so it is taken as level with them, which narrows the chemical potentials' range or fixes them.", "With the Fermi level less than 1.71 eV below the conduction-band bottom its energy is below zero, so it would form until it had pushed the Fermi level back.", "HSE06 often makes so wide a gap too narrow, by a few tenths of an eV or, in the widest, by over 2 eV, so levels may lie further from one edge or both than is given, and one just inside the true gap may be missed. The edges' error also passes into the formation energies of charged states, and of those with a shallow or localised carrier."], "on_the_method": {"known_error": "This sort of defect wasn't checked systematically, but donors' levels deeper than 0.1 eV were 0.4 eV from measured ones on average, and anion vacancies' 0.6 eV; formation energies were 0.5 eV off for Schottky and Frenkel pairs, nearly all in halides, and a like calculation of neutral oxygen vacancies was 0.8 eV off."}}, "run_times": {"this_property": ["Our DFT code, r²SCAN single point (8 atoms, 72 k-points): 6 s on 4 vCPUs (AMD EPYC 9R45).", "Our DFT code, HSE06 single point with band energies (8 atoms, 75 k-points, bands at 3 k-points): 55 s on 16 vCPUs (AMD EPYC).", "Our DFT code, r²SCAN single point with band energies (8 atoms, 128 k-points, bands at 4 k-points): 11 s on 4 vCPUs (AMD EPYC).", "Our DFT code, r²SCAN DFPT Γ-point phonons, permittivity and Born charges with their ground state (8 atoms, 96 k-points, further k-points of its own for the field's response): 32 s on 16 vCPUs (AMD EPYC).", "pydefect, finite-size charge corrections, 5 runs: 1 to 2 s each on 4 vCPUs (AMD EPYC), summing to 9 s.", "Its runs, timed or not, include those on the perfect crystal, and any on an element, but not those behind its hull of competing phases."]}}